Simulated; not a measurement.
{"formula": "BaBiO3", "space_group": "R3", "property": "electric field gradients and quadrupole couplings", "method": {"name": "r²SCAN", "program": "dft", "known_error": "In our tests on 74 crystals, 83 quadrupole couplings of various elements lay typically 10% from the measured ones, and within 25% four times in five, though small ones can be far off."}, "notes": ["The gradients are for atoms at rest. Vzz is the tensor's principal value of largest size. A coupling is the size of eQVzz/h, for the isotope's tabulated quadrupole moment Q (Stone, IAEA, INDC(NDS)-0833, 2021, and for Bi arXiv:2503.19488). A site's number counts its element's sites in the structure's order. The gradients are calculated with harder PAW data than usual, which can change the gradients at elements other than Bi by about a tenth.", "Spin–orbit coupling is left out, which can move the gradients at and beside Bi. In our tests it moved some heavy elements' by next to nothing, and Bi's in Bi₂Se₃ by over half.", "The remaining notes are on the crystal's structure and ground state.", "The gap in r²SCAN is typically 20 to 30% too narrow, by our tests."], "caution": "The crystal's structure or ground state is in some doubt; see the notes after the results.", "values": {"sites": {"Ba1": {"Vzz_1e21_V_per_m2": 3.66, "asymmetry": 0.0, "isotope": "137Ba", "quadrupole_coupling_size_MHz": 20.9, "highest_NQR_line_MHz": 10.4}, "Ba2": {"Vzz_1e21_V_per_m2": 1.45, "asymmetry": 0.0, "isotope": "137Ba", "quadrupole_coupling_size_MHz": 8.26, "highest_NQR_line_MHz": 4.13}, "Bi1": {"Vzz_1e21_V_per_m2": 4.08, "asymmetry": 0.0, "Vzz_axis": "along c", "isotope": "209Bi", "quadrupole_coupling_size_MHz": 41.6, "highest_NQR_line_MHz": 6.93}, "Bi2": {"Vzz_1e21_V_per_m2": 4.16, "asymmetry": 0.0, "Vzz_axis": "along c", "isotope": "209Bi", "quadrupole_coupling_size_MHz": 42.5, "highest_NQR_line_MHz": 7.08}, "O1": {"Vzz_1e21_V_per_m2": 8.17, "asymmetry": 0.29, "isotope": "17O", "quadrupole_coupling_size_MHz": 5.06, "highest_NQR_line_MHz": 1.49}, "O2": {"Vzz_1e21_V_per_m2": 9.75, "asymmetry": 0.27, "isotope": "17O", "quadrupole_coupling_size_MHz": 6.03, "highest_NQR_line_MHz": 1.78}}}, "structure": {"cell": {"a": 6.119, "c": 16.812}, "sites": [["Ba", "3a", 0, 0, 0], ["Ba", "3a", 0, 0, 0.2595], ["Bi", "3a", 0, 0, 0.4737], ["Bi", "3a", 0, 0, 0.7827], ["O", "9b", 0.0659, 0.3884, 0.5281], ["O", "9b", 0.0804, 0.7446, 0.3841]], "relaxed_in": "r²SCAN", "starting_structure": "a calculated one from the Alexandria database"}, "ground_state": {"method": "r²SCAN", "program": "dft", "energy_above_hull_meV_per_atom": 91, "magnetic_order": "none"}, "notes_on_the_results": {"notes": ["By Löwdin's projections, Bi1's p orbital along the axis of Vzz holds 0.53 electrons, and the two across it 0.54 each on average; Bi2's p orbital along the axis of Vzz holds 0.56 electrons, and the two across it 0.57 each on average. These counts move charge from anions to cations, so they compare only between sites with like neighbours, and to about 0.03 electron. In our tests an imbalance of under 0.2 electron followed the gradient poorly.", "The remaining notes are on the crystal's structure and ground state.", "The crystal lies 91 meV per atom above another structure of this formula, a measured one (COD 2100570) in space group C2/m."]}, "run_times": {"this_property": ["r²SCAN single point with electric field gradients (10 atoms, 6×6×6 k-mesh, 800 eV cutoff): 54 s on 4 vCPUs (Intel Xeon).", "r²SCAN single point (10 atoms, 6×6×6 k-mesh): 25 s on 4 vCPUs (Intel Xeon).", "Together these used 5.3 vCPU-minutes."]}}